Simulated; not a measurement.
{"formula": "KBaY(BO3)2", "space_group": "R3m", "property": "band gap", "method": {"name": "HSE06, without phonons or spin–orbit coupling, but for the values that name the coupling", "program": "dft", "known_error": "In our tests on crystals other than halides to which it gave 4 to 6 eV, HSE06 missed 14 measured band gaps by 0.4 eV on average, nearly always too narrow, and 28 edges of absorption by as much, either way."}, "structure": {"cell": {"a": 5.437, "c": 17.707}, "sites": [["K", "3a", 0, 0, 0], ["Ba", "3a", 0, 0, 0.4289], ["Y", "3a", 0, 0, 0.2218], ["B", "3a", 0, 0, 0.634], ["B", "3a", 0, 0, 0.8092], ["O", "9b", 0.1465, 0.8535, 0.8087], ["O", "9b", 0.1865, 0.8135, 0.3002]], "relaxed_in": "r²SCAN", "starting_structure": "a calculated one from the Materials Project"}, "values": {"band_gap_eV": 5.79, "gap_type": "direct", "valence_top_at": "Γ", "conduction_bottom_at": "Γ", "least_direct_gap_eV": 5.79, "band_gap_with_spin_orbit_eV": 5.79}, "ground_state": {"method": "r²SCAN", "program": "dft", "energy_above_hull_meV_per_atom": 0, "band_gap_eV": 4.75, "magnetic_order": "none"}, "notes_on_the_results": {"notes": ["Spin–orbit coupling doesn't change the gap in r²SCAN on this structure, and so is taken not to change HSE06's."]}, "run_times": {"this_property": ["HSE06 single point with band energies (11 atoms, 50 k-points, bands at 1 k-point): 6 s on 16 vCPUs (AMD EPYC).", "r²SCAN+SOC single point with band energies (11 atoms, 108 k-points, with a search for the band edges over many further k-points): 31 s on 16 vCPUs (Intel Xeon).", "Together these used 9.9 vCPU-minutes.", "Of these, the runs added for a study of the band edges with spin–orbit coupling (methods run: r²SCAN+SOC) used 8.3 vCPU-minutes.", "A calculation may also rest on runs that weren't added for it."]}}